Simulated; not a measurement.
{"formula": "SnSe2", "space_group": "P-3m1", "property": "point defect", "of": {"defect": "F on Se's site"}, "method": {"name": "HSE06 supercell at one k-point, with the atoms held where r²SCAN+rVV10 left them after a search in PBEsol, and corrected for its size", "program": "VASP 6.6.1, with our DFT code for the band gap and the permittivities, and pydefect 0.10.1 for the correction", "known_error": "Twenty donors' levels were 0.13 eV from measured ones on average, but the eight deeper than 0.1 eV were 0.3 off and the worst 1.2."}, "notes": ["Charges from +1 to −1 were calculated, in a supercell of 54 atoms whose images lie 11.5 Å apart. There, at one mean-value k-point, away from Γ, VASP relaxed eight defect structures with PBEsol, and then, with r²SCAN+rVV10, the best at each charge that the defect held. A relaxation stops, often at its first step in the second functional, once it is predicted to gain under 4 meV more in the first or 8 meV in the second, and that gain is counted. One that runs out of steps may have up to 50 meV left. The size correction (after Kumagai and Oba) uses a static permittivity of 8 to 21 by axis.", "A DX centre isn't ruled out, since the search has missed that deep state of charge −1 in other such donors. Only the nearest neighbours are listed, so longer bonds may be left out.", "A shallow level's depth isn't the hybrid's own, since the model takes its mass and permittivity from the study in r²SCAN."], "caution": "The crystal's structure or ground state is in some doubt; see the notes after the results.", "values": {"host_band_gap_eV": 1.3, "stable_charges": [1, 0], "transition_levels": [{"charges": "+1/0", "above_valence_band_eV": 1.28, "below_conduction_band_eV": 0.02, "kind": "shallow donor"}]}, "structure": {"cell": {"a": 3.825, "c": 6.232}, "sites": [["Sn", "1a", 0, 0, 0], ["Se", "2d", "1/3", "2/3", 0.2529]], "relaxed_in": "r²SCAN+rVV10", "starting_structure": "a measured one from the Crystallography Open Database"}, "ground_state": {"method": "r²SCAN+rVV10", "program": "our DFT code", "energy_above_hull_meV_per_atom": 0, "magnetic_order": "none"}, "notes_on_the_results": {"notes": ["VASP then ran HSE06 on two of the defect's structures and on the perfect cell, with the atoms held. Those are the states that were stable in r²SCAN or might become so, and the hybrid hasn't tested any other charge. The valence-band top is the perfect cell's highest level, moved by r²SCAN's step from its k-point to the true top, and the gap of 1.3 eV is HSE06's by our DFT code. These values leave out spin–orbit coupling, which narrows the ground state's gap by 0.03 eV.", "As the Fermi level rises through the gap, the defect's charge goes from +1 to 0. (+1/0) is shallow: no deeper state of its electron was found, and a hydrogen-like model with a calculated band mass of 0.34 free-electron masses binds it by roughly 0.02 eV. No negative state was found to be stable in the gap.", "Counting from the valence-band top, the study from r²SCAN+rVV10's energies, in the same gap, has (+1/0) shallow, about 0.02 eV from the conduction-band bottom by a hydrogen-like model.", "At a charge of +1, it has 3 Sn at 2.36 to 2.54 Å, where Se had 3 Sn at 2.71 Å, and lies 0.8 Å off the site.", "The remaining notes are on the crystal's structure and ground state.", "At its size, the gap in r²SCAN+rVV10 is typically 20 to 40% too narrow, by our tests, and can be under half the real one."]}, "run_times": {"this_property": ["Our DFT code, r²SCAN single point, 2 runs (3 atoms): 4 s (144 k-points) and 5 s (576 k-points) on 4 vCPUs (AMD EPYC).", "Our DFT code, r²SCAN single point with band energies, 4 runs (3 atoms): from 4 s (320 k-points, bands at 36 k-points) to 6 s (320 k-points, bands at 192 k-points) on 4 vCPUs (AMD EPYC), summing to 19 s.", "Our DFT code, HSE06 single point with band energies (3 atoms, 240 k-points, bands at 5 k-points): 42 s on 16 vCPUs (AMD EPYC).", "Our DFT code, r²SCAN DFPT Γ-point phonons, permittivity and Born charges with their ground state (3 atoms, 320 k-points, 320-point k-mesh for the density and further k-points of its own for the field's response): 48 s on 4 vCPUs (AMD EPYC).", "pydefect, finite-size charge corrections, 8 runs: 2 to 3 s each on 4 vCPUs (AMD EPYC), summing to 22 s.", "Its runs, timed or not, include those on the perfect crystal, and the semilocal search for the defect's structures."]}}